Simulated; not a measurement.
{"formula": "Ba3Pt4Al4", "space_group": "Cmcm", "property": "surface energy and work function", "of": {"face": "(1 1 0)", "termination": "Ba, with Pt at 0.88 Å beneath it as cut"}, "method": {"name": "r²SCAN on a slab", "program": "dft", "known_error": "In our r²SCAN tests, work functions were 0.2 eV too low on average and up to 0.7 (37 faces of 16 crystals), and five elements' mean surface energies within 21% of measurement; compounds' are untested."}, "notes": ["The surface stress is rough: in our test on one face of a metal, it went from 0.8 to 1.9 N/m with the mesh and the thickness.", "The cut parts a slightly buckled plane of atoms, and a face that ends in the whole plane can have very different values.", "The cut breaks 17.3 Ba–Pt (3.37 to 4.06 Å), 7.4 Ba–Ba (3.82 to 4.14 Å), 4.9 Ba–Al (3.38 Å) and 2.5 Pt–Al (2.51 Å) bonds per nm², for the two new faces together.", "The slab is bare and stoichiometric. A learned potential (PET-OMat) chose its cut and starting positions, from which r²SCAN relaxed it. A reconstruction may have been missed, and no other thickness was tried.", "The values leave out spin–orbit coupling."], "structure": {"cell": {"a": 10.707, "b": 8.179, "c": 12.011}, "sites": [["Ba", "4c", 0, 0.0085, 0.25], ["Ba", "8e", 0.22, 0, 0], ["Pt", "8f", 0, 0.3113, 0.5735], ["Pt", "8g", 0.189, 0.3322, 0.25], ["Al", "8f", 0, 0.385, 0.1273], ["Al", "8g", 0.1328, 0.6333, 0.25]], "relaxed_in": "r²SCAN", "starting_structure": "a calculated one from the Materials Project", "slab": {"atoms": 44, "thickness_A": 13.0, "surface_cell": {"a": 6.74, "b": 12.01, "gamma": 90.0}}}, "values": {"surface_energy_J_per_m2": 0.7, "work_function_eV": 2.27, "tensile_surface_stress_averaged_over_directions_N_per_m": 0.9, "outer_atoms_move_out_from_slab_middle_A": {"Ba": -0.12}}, "ground_state": {"method": "r²SCAN", "program": "dft", "energy_above_hull_meV_per_atom": 16, "magnetic_order": "none"}, "run_times": {"this_property": ["The learned potential PET-OMat, first guess at the structure, which DFT may not use (22 atoms): 9 s on 4 vCPUs (AMD EPYC).", "The learned potential PET-OMat, screening and relaxations of candidate slabs, 3 runs (at most 112 atoms): from 93 s (1 face) to 6.5 min (13 faces) on 16 vCPUs (AMD EPYC), summing to 10 min.", "r²SCAN relaxation in a fixed cell, 4 runs (cell with vacuum): from 33 s (22 atoms, 36 k-points, 5 steps) to 80 s (44 atoms, 18 k-points, 6 steps) on 16 vCPUs (AMD EPYC), summing to 3.5 min.", "r²SCAN single point, 7 runs: from 34 s (22 atoms, 81 k-points, cell with vacuum) to 52 s (22 atoms, 455 k-points) on 16 vCPUs (AMD EPYC), summing to 4.9 min.", "Together these used 5.0 vCPU-hours.", "These runs were for 4 cuts of its faces together."]}}